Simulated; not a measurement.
{"formula": "Bi2MgSnO6", "space_group": "R3", "property": "refractive index and optical absorption", "method": {"name": "r²SCAN by independent particles, moved to HSE06's gap, without excitons, local fields, phonons or spin–orbit coupling", "program": "dft", "known_error": "In our tests on 54 crystals with direct gaps over 1.2 eV, it missed the refractive index measured below the gap by 3% on average, while Abbe numbers were about a quarter too high, and absorption near the edge was often only half the measured."}, "notes": ["The onsets share the error of HSE06's gap. In our tests on 56 compounds of Tl, Pb or Bi, HSE06 without spin–orbit coupling missed the measured gap by 0.5 eV on average, and was usually too wide.", "Coordinates of k are in the reciprocal axes of the conventional cell.", "The remaining notes are on the crystal's structure and ground state.", "With spin–orbit coupling a gap in r²SCAN is usually too narrow, so it needn't be nearer the real one than the gap without."], "caution": "Some of these results are doubtful; see the notes after them.", "values": {"refractive_index_at_long_wavelengths": 2.22, "electronic_permittivity": 4.95, "refractive_index_at_589_nm": 2.3, "refractive_index_at_589_nm_by_polarisation": {"across c": 2.32, "along c": 2.27}, "birefringence_at_long_wavelengths": 0.04, "birefringence_at_589_nm": 0.052, "abbe_number": 22, "onset_of_direct_absorption_at_1_per_μm_eV": 4.48, "onset_above_band_gap_eV": 0.23, "onset_of_direct_absorption_at_10_per_μm_eV": 4.52, "direct_absorption_at_589_nm_per_μm": 0, "efficiency_of_an_ideal_solar_cell_0.5_μm_thick_by_direct_absorption_percent": 0.0}, "structure": {"cell": {"a": 5.7, "c": 14.234}, "sites": [["Bi", "3a", 0, 0, 0], ["Bi", "3a", 0, 0, 0.5003], ["Mg", "3a", 0, 0, 0.2188], ["Sn", "3a", 0, 0, 0.7154], ["O", "9b", 0.1027, 0.3617, 0.2823], ["O", "9b", 0.1046, 0.7502, 0.7821]], "relaxed_in": "r²SCAN", "starting_structure": "a calculated one, made by putting other elements into a structure from the Materials Project or the Crystallography Open Database and relaxing it with the learned potential PET-OMat"}, "ground_state": {"method": "r²SCAN", "program": "dft", "energy_above_hull_meV_per_atom": 31, "magnetic_order": "none"}, "notes_on_the_results": {"notes": ["Every transition is moved up by 0.70 eV, which makes the least direct gap 4.48 eV, as in HSE06. The band gap in HSE06 is 4.25 eV, and without phonons nothing is absorbed between the two.", "The transition across r²SCAN's least direct gap, at a point near k = (0.01, 0.43, 1.02), is allowed: its Kane energy 2|p|²/m is 1.70 eV, as a mean over polarisations (1.9 across c and 1.2 along c).", "Up to 11 eV, the mean ε₂, smoothed by 0.1 eV, has peaks of 5.3 at 5.1 eV, 8.1 at 6.6 eV and 7.9 at 7.2 eV.", "Spin–orbit coupling, which is left out, narrows the least direct gap by 0.46 eV, and may move the onsets by as much.", "The remaining notes are on the crystal's structure and ground state.", "Without spin–orbit coupling, a wide gap in r²SCAN of an oxide of Bi is typically within about 10% of the measured edge of absorption."]}, "run_times": {"this_property": ["HSE06 single point with band energies (10 atoms, 50 k-points, bands at 6 k-points): 23 s on 16 vCPUs (AMD EPYC).", "r²SCAN single point with independent-particle optics, 2 runs (10 atoms, 5×5×5 k-mesh): 12 s (1 k-point for the optics, 18 empty bands) and 3.7 min (30 empty bands, k·p interpolation between the k-points) on 4 vCPUs (AMD EPYC).", "Together these used 22 vCPU-minutes."]}}